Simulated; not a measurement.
{"formula": "LaNd5N6", "space_group": "C2/m", "property": "relaxed structure and formation energy", "method": {"name": "r²SCAN", "program": "our DFT code", "known_error": "On compounds of trivalent lanthanides with 4f in the core in our tests, it missed measured volumes by 1.5% and five formation enthalpies by 0.1 eV per atom on average. Its competing phases and elements may have used any of our builds. Put on one zero, their energies agreed within 0.13 meV per atom in nine of ten, but about one magnetic run in fifty ended in another state."}, "notes": ["A learned potential took the relaxation's first steps, and DFT finished it. No distortion of lower symmetry was looked for, except any that an order of spins or orbitals brings, so the crystal may be unstable against one.", "The hull is built from a list of measured and predicted phases of these elements, in the same method. Most of those were relaxed by a learned potential and then loosely by DFT, which in a few left the potential's cell as it was.", "A label such as Nd1 counts that element's sites, in the structure's order.", "Our list of phases has no other structure of this formula, so none was compared.", "Nd is calculated as trivalent, with its 4f electrons held in the core, so their moment and levels are left out. Its PAW file is pslibrary's, regenerated with an added f projector that was set by agreement with VASP.", "Holding 4f in the core leaves false steps in formation energy from one lanthanide to the next. The energy above the hull mostly cancels these steps. A frozen 4f shell overstates the lanthanides' contraction. In our r²SCAN tests against measured cells, insulators' volumes were typically 2% too large with Pr or Nd and 1 to 2% too small with Dy to Tm, against 0.5% too large with Y, La or Lu."], "caution": "Some of these results are doubtful; see the notes after them.", "structure": {"cell": {"a": 6.345, "b": 10.99, "c": 6.343, "beta": 109.45}, "sites": [["La", "2a", 0, 0, 0], ["Nd", "2d", 0, 0.5, 0.5], ["Nd", "4g", 0, 0.3335, 0], ["Nd", "4h", 0, 0.1675, 0.5], ["N", "4i", 0.253, 0, 0.7494], ["N", "8j", 0.2477, 0.3318, 0.7483]], "relaxed_in": "r²SCAN", "before_relaxation": {"source": "a calculated one from the Alexandria database", "space_group": "C2/m", "cell": {"a": 6.356, "b": 11.008, "c": 6.355, "beta": 109.47}, "sites": [["La", "2a", 0, 0, 0], ["Nd", "2d", 0, 0.5, 0.5], ["Nd", "4g", 0, 0.3335, 0], ["Nd", "4h", 0, 0.1674, 0.5], ["N", "4i", 0.2528, 0, 0.7493], ["N", "8j", 0.248, 0.3319, 0.7484]]}}, "values": {"formation_energy_eV_per_atom": -1.576, "energy_above_hull_meV_per_atom": 4, "band_gap_eV": 0.24, "gap_is_direct": true, "least_direct_gap_eV": 0.24, "density_g_per_cm3": 7.52, "volume_Å3_per_atom": 17.38, "magnetic_order_without_4f_moments": "none", "dimensions_of_bonding": 3, "is_polar": false, "nearest_neighbours_Å": {"Nd–N": 2.56, "La–N": 2.61}, "neighbours": {"La": "6 N at 2.61 Å and 12 Nd (6 at 3.66 and 6 at 3.67 Å) [LaN₆ octahedron]", "Nd1": "6 N (2 at 2.57 and 4 at 2.59 Å), 10 Nd (2 at 3.65, 4 at 3.66 and 4 at 3.67 Å) and 2 La at 3.66 Å [NdN₆ octahedron]", "Nd2": "6 N (2 at 2.58 and 4 at 2.59 Å), 9 Nd (7 at 3.66 and 2 at 3.67 Å) and 3 La (2 at 3.66 and 1 at 3.67 Å) [NdN₆ octahedron]", "Nd3": "6 N (2 at 2.56, 2 at 2.59 and 2 at 2.60 Å), 10 Nd at 3.65 to 3.68 Å and 2 La at 3.67 Å [NdN₆ octahedron]", "N1": "5 Nd (1 at 2.57, 2 at 2.58 and 2 at 2.60 Å) and 1 La at 2.61 Å", "N2": "5 Nd (1 at 2.56 and 4 at 2.59 Å) and 1 La at 2.61 Å"}, "lowest_mixture_of_other_formulas": [{"formula": "NdN", "space_group": "Fm-3m", "share_of_atoms": 0.833, "formation_energy_eV_per_atom": -1.59, "structure_is_from": "the Materials Project"}, {"formula": "LaN", "space_group": "I4mm", "share_of_atoms": 0.167, "formation_energy_eV_per_atom": -1.531, "structure_is_from": "our own calculations"}], "energy_above_that_mixture_meV_per_atom": 4}, "notes_on_the_results": {"notes": ["With a gap as narrow as this crystal's, r²SCAN can put the wrong valley lowest, as it does in Ge.", "Through its 6 N, La shares edges with 12 Nd, and corners with 6 Nd. Through their 6 N, Nd1 and Nd3 each share edges with 2 La and 10 Nd, and corners with 2 La and 4 Nd (Nd–N–Nd 179°). Through its 6 N, Nd2 shares edges with 3 La and 9 Nd, and corners with 6 Nd (Nd–N–Nd 179°).", "The formation energy is relative to double hcp La, double hcp Nd and N₂ molecules.", "The LaN in the mixture lies 12 meV per atom below a measured form, which is in space group Fm-3m (COD 1537959).", "The relaxed crystal is itself among the listed phases, one from Alexandria.", "No moments survive from a start with parallel spins.", "The band gap is direct, at the zone-boundary point k = (0.5, 0.5, −0.5). The conduction bands are as low at the zone-boundary point k = (0, 1, 0), to within 0.01 eV. Here k is in the reciprocal axes of the conventional cell.", "In r²SCAN, a gap as narrow as this crystal's is often half the real one, or less."]}, "run_times": {"relaxation_and_ground_state": ["The learned potential PET-OMat, first guess at the structure, which DFT may not use (12 atoms): 9 s on 4 vCPUs (AMD EPYC).", "Our DFT code, r²SCAN single point, 4 runs (12 atoms): from 8 s (4×4×4 k-mesh, light settings) to 40 s (192 k-points) on 4 vCPUs (Intel Xeon), summing to 92 s.", "Our DFT code, r²SCAN relaxation (12 atoms, 96 k-points, 5 steps): 9 s on 16 vCPUs (AMD EPYC).", "Our DFT code, r²SCAN single point with band energies (12 atoms, 5×5×5 k-mesh, bands at 189 k-points): 7 s on 16 vCPUs (AMD EPYC).", "Our DFT code, r²SCAN single point with band energies, 2 runs (12 atoms, 5×5×5 k-mesh): 16 s (bands at 15 k-points) and 24 s (bands at 21 k-points) on 4 vCPUs.", "Together these used 14 vCPU-minutes."]}}